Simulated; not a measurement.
{"material": "amorphous Zr₅₁B₂₀Si₁₅P₁₄", "nominal_atomic_percent": {"B": 20.0, "P": 14.0, "Si": 15.0, "Zr": 51.0}, "how_its_cells_were_made": "The learned potential PET-MAD-S 1.6 cooled 6 melts of about 100 atoms (starting temperature 3800 to 4200 K) at 100 to 110 K/ps, with its pressure corrected to DFT's, to 45% of their starting temperature, and then to 300 K in a few ps. VASP, in r²SCAN at one k-point, without spin, then relaxed each glass's atoms and volume at 0 K. So fast a quench leaves more disorder than a real glass has, and the composition may really crystallise or unmix.", "cell": "Number 5 of 6. One cell's values scatter about the glass's.", "atoms_in_the_cell": {"B": 20, "P": 14, "Si": 15, "Zr": 51}, "structure": {"method": "A learned potential's quench, relaxed in r²SCAN by VASP.", "cubic_cell_side_angstrom": 11.952, "positions_angstrom": {"B": [[1.46, 2.3, 3.39], [2.15, 2.9, 0.44], [4.02, 7.17, 0.32], [0.1, 1.24, 3.18], [5.51, 9.41, 3.7], [8.66, 0.31, 5.89], [7.29, 0.14, 9.5], [0.83, 9.54, 4.73], [1.93, 10.11, 3.34], [6.25, 9.38, 11.75], [1.4, 9.94, 6.24], [8.63, 5.93, 5.62], [10.52, 2.96, 6.89], [2.34, 2.97, 2.08], [11.42, 0.73, 1.77], [2.87, 9.1, 2.4], [5.58, 8.01, 0.65], [10.24, 10.79, 8.94], [7.39, 2.95, 8.05], [2.72, 7.74, 1.36]], "P": [[1.38, 4.86, 8.26], [0.93, 10.35, 11.92], [9.27, 10.57, 1.1], [4.31, 4.54, 2.55], [4.35, 0.06, 0.01], [0.8, 2.13, 11.25], [4.83, 5.23, 9.15], [10.61, 3.24, 8.82], [11.93, 7.04, 9.28], [8.23, 7.27, 3.16], [11.93, 5.98, 5.01], [4.17, 0.0, 5.36], [5.81, 3.67, 5.7], [2.04, 2.7, 5.38]], "Si": [[3.11, 6.61, 5.25], [9.01, 10.41, 4.74], [11.87, 5.77, 1.46], [6.75, 1.66, 2.74], [5.34, 6.08, 5.35], [3.68, 1.6, 8.37], [8.44, 1.41, 10.77], [8.94, 7.43, 7.04], [3.17, 9.15, 9.43], [9.07, 3.14, 3.13], [7.11, 8.24, 8.31], [10.55, 1.16, 5.86], [5.53, 10.19, 6.81], [9.85, 5.29, 0.21], [11.83, 0.14, 8.9]], "Zr": [[3.67, 9.53, 0.12], [4.47, 7.63, 7.51], [0.35, 9.58, 9.42], [11.48, 3.24, 4.72], [1.94, 4.75, 3.76], [2.24, 0.18, 10.3], [6.94, 8.26, 5.29], [6.14, 1.01, 7.15], [5.63, 7.56, 10.3], [1.19, 7.61, 6.81], [9.97, 5.49, 3.36], [10.83, 0.1, 11.54], [5.34, 5.05, 11.85], [8.36, 2.99, 5.77], [1.57, 0.1, 4.78], [5.45, 10.69, 9.6], [11.55, 10.4, 2.64], [9.47, 0.63, 3.17], [3.5, 9.32, 5.03], [1.1, 7.67, 3.16], [6.61, 11.48, 4.52], [8.41, 9.87, 10.59], [6.96, 5.45, 7.46], [4.27, 11.18, 2.68], [7.61, 6.57, 0.68], [4.63, 7.26, 2.75], [9.35, 7.07, 9.83], [1.84, 0.58, 1.48], [2.46, 5.32, 0.86], [6.79, 4.76, 3.45], [11.19, 10.67, 6.59], [10.3, 8.07, 4.86], [6.95, 11.92, 0.45], [4.64, 2.45, 0.96], [7.96, 3.19, 0.74], [10.07, 8.01, 1.32], [3.58, 4.37, 6.93], [11.69, 3.05, 1.58], [9.29, 1.15, 8.31], [10.65, 5.34, 7.2], [2.89, 11.03, 7.55], [11.94, 4.62, 10.53], [5.97, 2.3, 9.89], [0.69, 7.77, 11.82], [4.18, 2.29, 3.97], [8.46, 4.25, 9.91], [2.89, 3.48, 10.13], [8.23, 10.43, 7.44], [7.2, 9.37, 2.14], [0.81, 2.28, 7.62], [2.67, 6.59, 9.91]]}}, "density": {"method": "The volume that VASP's r²SCAN gave after the learned potential's quench.", "known_error": "Against 31 measured amorphous metals it was 3% high on average, and its root-mean-square error in a change was 9%.", "g_per_cm3": 5.57}, "resistivity": {"method": "Calculated by the Kubo–Greenwood formula, in r²SCAN without spin, by our plane-wave PAW DFT code, at 500 eV on a shifted 3×3×3 mesh. The formula's delta function is broadened to a half-width of 0.1 eV at 1/e of its height. The conductivity is averaged over the axes. The structure is VASP's relaxed one, with no thermal motion, so the temperature enters only by the Fermi function. Spin–orbit coupling, localisation beyond the cell, and a real sample's impurities, voids and surfaces are left out.", "known_error": "It narrowly missed our bar on 93 measured amorphous metals with under 40% of Mn, Fe and Co. It was about 10% low on average, and the root-mean-square error of the logarithm was 26% (32% among films), against 53% for one constant. By a split made afterwards, the 71 that are based on transition metals give 21% against 28%, with 83% of clearly different pairs in the right order, where our bar is 85%. All ten that measure over 300 µΩ cm came out at 0.4 to 0.7 of that. Only one of the 93 held nitrogen, and none was a boride or phosphide of an early transition metal.", "at_300_k_microohm_cm": 221.0, "at_other_broadenings_microohm_cm": {"0.05 eV": 230.0, "0.2 eV": 216.0, "0.4 eV": 210.0}, "notes_on_the_results": {"cautions": ["The ten checked alloys that were calculated at over 200 µΩ cm came out at 0.5 to 1.4 of their measured values, and mostly too low."]}}, "density_of_states": {"method": "Our sums over the same levels, in r²SCAN without spin, by our plane-wave PAW DFT code, each broadened by exp(−x²/s²) with s = 0.15 eV, and counting both spins.", "known_error": "It wasn't checked against measurements. A measured Sommerfeld coefficient is larger than the bare one, by the electrons' coupling to vibrations and spins.", "at_the_fermi_level_per_ev_and_atom": 0.51}, "run_times": ["r²SCAN ground state and Kubo–Greenwood sums in our DFT code (100 atoms): 139 s on 16 vCPUs (AMD EPYC)."]}